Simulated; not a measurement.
{"formula": "CaPd3O6", "space_group": "Cmmm", "property": "elastic stiffness", "method": {"name": "r²SCAN, from the stresses under strains of about 1% with the atoms relaxed, at 0 K", "program": "dft", "known_error": "In our tests of r²SCAN on semiconductors and insulators without moments, the bulk modulus was typically 6% from the measured one (167 crystals), and the shear modulus 4%, mostly too high (57). The strained cells have tetrahedra with Blöchl's correction."}, "notes": ["The constants are the independent ones, in Voigt's notation, with x along a and y in the plane of a and b.", "The first three moduli are a polycrystal's, as Hill's means of Reuss's and Voigt's bounds, and they give the sound speeds and the Debye temperature. The hydrostatic bulk modulus is a single crystal's, in the limit of zero pressure. The minimum conductivity is Cahill's estimate of what vibrations alone would carry in the same solid fully disordered, at high temperature, and isn't the crystal's.", "An elastically stable crystal can still have unstable vibrations."], "caution": "The crystal's structure or ground state is in some doubt; see the notes after the results.", "structure": {"cell": {"a": 7.213, "b": 10.159, "c": 3.174}, "sites": [["Ca", "2a", 0, 0, 0], ["Pd", "2b", 0.5, 0, 0], ["Pd", "4f", 0.25, 0.25, 0.5], ["O", "4j", 0, 0.1653, 0.5], ["O", "8p", 0.2052, 0.3711, 0]], "relaxed_in": "r²SCAN", "starting_structure": "a calculated one from the Open Quantum Materials Database"}, "values": {"bulk_modulus_GPa": 187, "shear_modulus_GPa": 68.7, "young_modulus_GPa": 184, "poisson_ratio": 0.34, "elastically_stable": true, "elastic_constants_GPa": {"C11": 353, "C12": 157, "C13": 101, "C22": 318, "C23": 125, "C33": 267, "C44": 37.8, "C55": 51.4, "C66": 95.4}, "density_g_per_cm3": 6.5, "hydrostatic_bulk_modulus_GPa": 184, "bulk_modulus_bounds_GPa": [184, 189], "shear_modulus_bounds_GPa": [63.5, 74.0], "universal_anisotropy_index": 0.85, "bulk_over_shear_modulus": 2.72, "young_moduli_along_x_y_z_GPa": [268, 222, 213], "linear_compressibilities_along_x_y_z_per_TPa": [1.48, 1.43, 2.52], "longitudinal_sound_speed_km_per_s": 6.54, "transverse_sound_speed_km_per_s": 3.25, "mean_sound_speed_km_per_s": 3.65, "debye_temperature_K": 480, "minimum_lattice_thermal_conductivity_W_per_m_K": 1.4}, "ground_state": {"method": "r²SCAN", "program": "dft", "energy_above_hull_meV_per_atom": 0, "magnetic_order": "none"}, "notes_on_the_results": {"notes": ["The remaining notes are on the crystal's structure and ground state.", "In r²SCAN, a gap as narrow as this crystal's is often half the real one, or less."]}, "run_times": {"this_property": ["r²SCAN relaxation in a fixed cell for the elastic constants, 6 runs (10 atoms, 2,541 k-points): from 27 s to 38 s (both of those: 4 steps) on 16 vCPUs (AMD EPYC), summing to 3.0 min."]}}